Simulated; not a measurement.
{"formula": "Hf2TiNbC4", "space_group": "P2/m", "property": "optical response and colour of a metal", "method": {"name": "r²SCAN", "program": "dft", "known_error": "In our tests on 21 metals, its reflectance near 633 nm missed the measured one by 4 percentage points in the median, but by 19 to 28 in copper, TiN and AuAl₂, and in an earlier test by 38 in VN."}, "notes": ["The spectrum is that of independent particles, without local fields or spin–orbit coupling. The free electrons' damping isn't calculated, but taken as 0.1 eV. The transitions between bands are smeared by 0.1 eV, and their lifetimes, which would smooth peaks and dips, are left out.", "A reflectance is a flat surface's at normal incidence, and the colour is that of its mirror reflection in daylight. They and ε are means over polarisations. The film is free-standing and has that mean ε, and the sunlight is AM1.5G. The sphere is far smaller than the wavelength, and a value for a range is a mean over photon energy.", "The lowest plasmon is taken as the first energy at which ε₁ rises through zero with an ε₂ under 2, or under 5 if that zero is sharp. The strongest peak of energy loss can lie far higher. Over 8 eV ε₁ often grazes zero, so the plasmon can be many eV wide, and another zero could have counted. Its energy hasn't been tested against measurement."], "structure": {"cell": {"a": 5.538, "b": 3.2, "c": 5.543, "beta": 109.45}, "sites": [["Hf", "1a", 0, 0, 0], ["Hf", "1e", 0.5, 0.5, 0], ["Ti", "1f", 0, 0.5, 0.5], ["Nb", "1g", 0.5, 0, 0.5], ["C", "2m", 0.2453, 0, 0.7396], ["C", "2n", 0.2514, 0.5, 0.2589]], "relaxed_in": "r²SCAN", "starting_structure": "a calculated one from the Alexandria database"}, "values": {"unscreened_plasma_energy_of_free_electrons_eV": 5.24, "polarisation_of_plasmon_and_onset": "none, as they are those of the mean ε", "lowest_plasmon_eV": 22.17, "interband_onset_eV": null, "reflectance_percent": {"450 nm": 42, "550 nm": 42, "633 nm": 39, "650 nm": 38}, "permittivity_at_633_nm": {"ε1": 11, "ε2": 11}, "interband_ε2": {"0.5 eV": 9.5, "0.75 eV": 7.1, "1 eV": 6.7, "1.25 eV": 6.7, "1.5 eV": 6.8, "2 eV": 11, "3 eV": 14, "5 eV": 10}, "colour_CIELAB": {"L*": 71, "a*": -2, "b*": -1, "C*": 2}, "sunlight_absorbed_by_an_opaque_piece_percent": 53, "daylight_through_a_10_nm_film_percent": 31, "width_of_hyperbolic_range_eV": 0.0, "absorption_of_a_small_sphere_in_water_um2_per_um3": {"400 to 700 nm": 10, "700 to 1350 nm": 10}, "mean_interband_ε2_from_800_to_2500_nm": 7.1}, "ground_state": {"method": "r²SCAN", "program": "dft", "energy_above_hull_meV_per_atom": 22, "magnetic_order": "none"}, "notes_on_the_results": {"notes": ["The mean ε₁ first rises through zero at 1.29 eV, but with an ε₂ of 8.0 that is too damped to count as a plasmon. The lowest zero that is sharp, or has little loss, is the plasmon at 22.17 eV.", "Up to 8 eV, the mean ε₂ of the transitions between bands has local peaks of 14 at 3.1 eV and 15 at 4.1 eV. It is already over 1 at 0.3 eV, the lowest energy that is looked at, so no onset is given. A clear window, in which it stays under 1 just above the plasmon, is looked for only where the plasmon lies under 5 eV.", "At 633 nm, depending on the polarisation, the reflectance runs from 38 to 40%, a contrast of 2 points.", "Between 0.5 and 5 eV, a small sphere of it in water absorbs with its most prominent peak at 1.22 eV, where its cross-section for each volume is 15 μm² per μm³ and ε is −2.6 + 7.7i for the polarisation that absorbs most. By 5 eV that cross-section has risen further, to 44. The sphere's plasmon needs ε₁ near −3.5 and a small ε₂.", "From 5.65 eV to 7.17 eV, ε₁ is negative for one polarisation and positive for another. But to count as hyperbolic it has to be larger in size than ε₂ in both, and no such range is 0.05 eV wide. Within that stretch it comes nearest at 5.92 eV, where ε is −0.86 + 8.8i perpendicular to the ab plane and 1.4 + 9.4i along b."]}, "run_times": {"this_property": ["r²SCAN single point with independent-particle optics (8 atoms, 686 k-points, 99 bands, k·p interpolation between the k-points): 1.8 min on 4 vCPUs (AMD EPYC)."]}}